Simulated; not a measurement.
{"conductor": "Os (hcp)", "space_group": "P6_3/mmc (194)", "shape": "a free-standing (10-10) film with both faces ending in Os that, as cut, lies 0.79 Å above the next layer", "atoms_in_the_bare_cut's_repeat": "Os4", "nominal_thickness_nm_at_r²SCAN's_lattice": 0.47, "series": ["The (10-10) films of Os (hcp) with both faces ending in Os that, as cut, lies 0.79 Å above the next layer"], "about": "The ballistic conductance counts the channels that are open along the current, with the atoms at rest. It's the most that this perfect periodic structure could pass, with ideal contacts, and isn't a resistivity: a real line conducts far less once it's longer than a mean free path, and roughness can scatter its surface's states most.", "method": "Plane-wave PAW DFT in VASP, in r²SCAN, PBEsol, RPBE and PBEsol+SOC, at 450 eV, with the datasets Os, about 15 Å of vacuum and no dipole correction. The structure is r²SCAN's, and in PBEsol and RPBE it's scaled evenly to that method's own bulk volume, without being relaxed again. PBEsol+SOC adds spin–orbit coupling to PBEsol's converged potential, without further self-consistency. The self-consistent run, which gives the work function, has a Gaussian smearing of 0.06 eV, and k-points that span 60 Å or more. In its fixed potential we took the bands and their slopes at 1371 k-points in r²SCAN, on a mesh that is 3 times as fine near the Fermi level. Our own script then continued each level linearly across its cell of that mesh, found the chemical potential at 300 K, and averaged the number of open channels over the electrons' energies. The bulk's values are calculated likewise, along the same direction. The nominal thickness is that of a layer that holds the conductor's atoms at the bulk's mean volume for an atom. The excess energy is at 0 K, over as much of the bulk crystal as its atoms make. 1 fΩ m² is 10⁻¹⁵ Ω m², and one quantum is 77.5 µS.", "structure_found_by": "It's a flat cut through the crystal. It keeps r²SCAN's bulk lattice along its plane, in the shortest repeat. PBEsol relaxed all its atoms, both as cut and from a shaken start with no symmetry. The shaken one ended no lower, to within 4 meV, so r²SCAN then relaxed the other. Longer repeats and other packings weren't searched, so it needn't be the lowest form, and a real film might reconstruct or break up. r²SCAN's relaxation has 0.1 eV of smearing, and k-points that span 40 Å or more. With those it also tried a start with parallel moments and one with mixed signs. No moment of 0.1 μB stayed that lowers the cell by 3 meV, so the final runs start with no spin.", "tests": "Our sums gave free electrons' exact conductance within 1% in one, two and three dimensions, but they can miscount at a node or a small gap, usually upwards, unless the mesh there is very fine. Several metals' bulk conductances are within about 1% of those that a second code, our DFT code, gave by another method, and CoSi's and CuAl2's within 3%. A finer mesh moved most tested bulks' by at most about 1%. In seven films, of Cu, Ru, Mo, NiAl, MoP, CoSi and NbAs, a cutoff of 600 eV, 5 Å more vacuum, denser k-points or a finer mesh for the bands moved r²SCAN's conductance by at most 1.1%, its excess energy by 0.4% and its work function by 0.03 eV (0.7%). ", "lab_check": "The conductance hasn't been checked against measurements. The work functions missed our check, on 24 clean faces of ten elements, in films of 1.5 nm or more, against Derry, Kern and Worth's recommended values (as arXiv:1902.07811 quotes them). On average r²SCAN's were 0.28 eV (5.9%) off, PBEsol's 0.20 eV (4.2%) and RPBE's 0.41 eV (8.7%), mostly too low, where our mark was 5%. Their changes between faces were 38 to 43% off, against a mark of 35%, though about 89% had the right sign.", "results": {"r²SCAN": {"ballistic_conductance_along": {"[1-210]": {"in_quanta_of_2e2_over_h_per_nm_of_width": 8.7, "per_area_of_the_cross_section_per_fOhm_m2": 1.42, "the_bulk's_per_fOhm_m2": 1.17, "over_the_bulk's": 1.21, "quanta_with_the_chemical_potential_shifted_by_eV": {"-0.2": 8.45, "-0.1": 8.16, "+0.1": 9.13, "+0.2": 8.66}, "conductivity_over_the_bulk's_if_all_states_had_one_lifetime": 0.828}, "[0001]": {"in_quanta_of_2e2_over_h_per_nm_of_width": 10.4, "per_area_of_the_cross_section_per_fOhm_m2": 1.71, "the_bulk's_per_fOhm_m2": 1.44, "over_the_bulk's": 1.19, "quanta_with_the_chemical_potential_shifted_by_eV": {"-0.2": 9.59, "-0.1": 9.31, "+0.1": 10.6, "+0.2": 9.36}, "conductivity_over_the_bulk's_if_all_states_had_one_lifetime": 0.811}}, "density_of_states_at_the_chemical_potential_per_eV_and_atom_of_the_conductor": 1.1, "the_bulk's_density_of_states": 0.577, "work_function_eV": 5.07, "excess_energy_eV_per_atom": 1.257, "excess_energy_per_nominal_surface_J_m2": 3.4}, "PBEsol": {"lengths_scaled_by": 0.9967, "ballistic_conductance_along": {"[1-210]": {"in_quanta_of_2e2_over_h_per_nm_of_width": 8.85, "per_area_of_the_cross_section_per_fOhm_m2": 1.45, "the_bulk's_per_fOhm_m2": 1.19, "over_the_bulk's": 1.22, "quanta_with_the_chemical_potential_shifted_by_eV": {"-0.2": 8.88, "-0.1": 8.33, "+0.1": 9.23, "+0.2": 8.83}, "conductivity_over_the_bulk's_if_all_states_had_one_lifetime": 0.835}, "[0001]": {"in_quanta_of_2e2_over_h_per_nm_of_width": 10.3, "per_area_of_the_cross_section_per_fOhm_m2": 1.68, "the_bulk's_per_fOhm_m2": 1.45, "over_the_bulk's": 1.16, "quanta_with_the_chemical_potential_shifted_by_eV": {"-0.2": 9.82, "-0.1": 9.22, "+0.1": 10.3, "+0.2": 9.46}, "conductivity_over_the_bulk's_if_all_states_had_one_lifetime": 0.788}}, "density_of_states_at_the_chemical_potential_per_eV_and_atom_of_the_conductor": 1.15, "the_bulk's_density_of_states": 0.59, "work_function_eV": 5.15, "excess_energy_eV_per_atom": 1.322, "excess_energy_per_nominal_surface_J_m2": 3.6}, "RPBE": {"lengths_scaled_by": 1.0085, "ballistic_conductance_along": {"[1-210]": {"in_quanta_of_2e2_over_h_per_nm_of_width": 8.67, "per_area_of_the_cross_section_per_fOhm_m2": 1.4, "the_bulk's_per_fOhm_m2": 1.17, "over_the_bulk's": 1.2, "quanta_with_the_chemical_potential_shifted_by_eV": {"-0.2": 8.65, "-0.1": 8.17, "+0.1": 9.06, "+0.2": 8.42}, "conductivity_over_the_bulk's_if_all_states_had_one_lifetime": 0.814}, "[0001]": {"in_quanta_of_2e2_over_h_per_nm_of_width": 10.1, "per_area_of_the_cross_section_per_fOhm_m2": 1.64, "the_bulk's_per_fOhm_m2": 1.41, "over_the_bulk's": 1.16, "quanta_with_the_chemical_potential_shifted_by_eV": {"-0.2": 9.87, "-0.1": 9.2, "+0.1": 10.3, "+0.2": 9.13}, "conductivity_over_the_bulk's_if_all_states_had_one_lifetime": 0.791}}, "density_of_states_at_the_chemical_potential_per_eV_and_atom_of_the_conductor": 1.2, "the_bulk's_density_of_states": 0.629, "work_function_eV": 4.91, "excess_energy_eV_per_atom": 1.112, "excess_energy_per_nominal_surface_J_m2": 2.96}, "PBEsol+SOC": {"lengths_scaled_by": 0.9967, "ballistic_conductance_along": {"[1-210]": {"in_quanta_of_2e2_over_h_per_nm_of_width": 7.77, "per_area_of_the_cross_section_per_fOhm_m2": 1.27, "the_bulk's_per_fOhm_m2": 1.13, "over_the_bulk's": 1.13, "quanta_with_the_chemical_potential_shifted_by_eV": {"-0.2": 7.6, "-0.1": 7.0, "+0.1": 8.4, "+0.2": 8.01}, "conductivity_over_the_bulk's_if_all_states_had_one_lifetime": 0.712}, "[0001]": {"in_quanta_of_2e2_over_h_per_nm_of_width": 7.07, "per_area_of_the_cross_section_per_fOhm_m2": 1.16, "the_bulk's_per_fOhm_m2": 1.39, "over_the_bulk's": 0.832, "quanta_with_the_chemical_potential_shifted_by_eV": {"-0.2": 7.38, "-0.1": 6.11, "+0.1": 8.69, "+0.2": 7.92}, "conductivity_over_the_bulk's_if_all_states_had_one_lifetime": 0.481}}, "density_of_states_at_the_chemical_potential_per_eV_and_atom_of_the_conductor": 1.07, "the_bulk's_density_of_states": 0.603}}, "agreement_on_the_conductance_per_area": {"[1-210]": {"range_across_methods_as_percent_of_their_mean": 13, "it_is": "above the bulk's in every method"}, "[0001]": {"range_across_methods_as_percent_of_their_mean": 35, "it_is": "above the bulk's in some methods, and below it in others"}}, "inside_the_film": {"about": "In r²SCAN. The shares of the conductance along [1-210] weigh each state by its projections on the atoms' spheres, which favour d orbitals.", "layers": 4, "spacings_of_the_top_layers_in_the_bulk_and_here_A": [[0.791, 0.582], [1.582, 1.639], [0.791, 0.582]], "percent_of_the_conductance_by_layer_from_the_top": [["Os", 26.1], ["Os", 23.9], ["Os", 23.9], ["Os", 26.1]]}, "structure_in_r²SCAN": {"repeat_A": [[2.7405, 0.0, 0.0], [0.0, 4.3192, 0.0]], "currents'_directions": {"[1-210]": [1.0, 0.0, 0.0], "[0001]": [0.0, 1.0, 0.0]}, "atoms_A": [["Os", 0.0, 3.239, 7.698], ["Os", 1.37, 1.08, 8.281], ["Os", 1.37, 3.239, 9.919], ["Os", 0.0, 1.08, 10.502]]}, "run_times": ["r²SCAN relaxation of a bulk crystal, in VASP, 2 runs (2 atoms): 18 to 80 s each on 16 vCPUs (AMD EPYC, Intel Xeon).", "r²SCAN bands of a bulk crystal, in VASP (2 atoms): 145 s on 16 vCPUs (AMD EPYC).", "PBEsol relaxation of a bulk crystal, in VASP, 2 runs (2 atoms): 9 to 31 s each on 16 vCPUs (AMD EPYC, Intel Xeon).", "PBEsol bands of a bulk crystal, in VASP (2 atoms): 44 s on 16 vCPUs (Intel Xeon).", "RPBE relaxation of a bulk crystal, in VASP, 2 runs (2 atoms): 13 to 30 s each on 16 vCPUs (AMD EPYC, Intel Xeon).", "RPBE bands of a bulk crystal, in VASP (2 atoms): 77 s on 16 vCPUs (AMD EPYC).", "PBEsol bands with spin–orbit coupling of a bulk crystal, in VASP (2 atoms): 180 s on 16 vCPUs (Intel Xeon).", "PBEsol relaxation of a film, in VASP, 2 runs (4 atoms): 30 to 95 s each on 16 vCPUs (Intel Xeon).", "r²SCAN relaxation of a film, in VASP (4 atoms): 75 s on 16 vCPUs (AMD EPYC).", "r²SCAN single point of a film, in VASP, 2 runs (4 atoms): 178 to 203 s each on 16 vCPUs (AMD EPYC).", "r²SCAN bands of a film, in VASP (4 atoms): 900 s on 16 vCPUs (AMD EPYC).", "r²SCAN single point of a bulk crystal, in VASP (2 atoms): 91 s on 16 vCPUs (AMD EPYC).", "PBEsol bands of a film, in VASP (4 atoms): 541 s on 16 vCPUs (AMD EPYC).", "PBEsol single point of a bulk crystal, in VASP (2 atoms): 35 s on 16 vCPUs (Intel Xeon).", "RPBE bands of a film, in VASP (4 atoms): 682 s on 16 vCPUs (AMD EPYC).", "RPBE single point of a bulk crystal, in VASP (2 atoms): 29 s on 16 vCPUs (Intel Xeon).", "PBEsol bands with spin–orbit coupling of a film, in VASP (4 atoms): 2,821 s on 16 vCPUs (AMD EPYC)."]}